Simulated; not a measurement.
{"formula": "Na3Y2InO6", "space_group": "C2/m", "property": "effective masses", "method": {"name": "r²SCAN without spin–orbit coupling or phonons, as the bare bands' conductivity masses, averaged over each edge's carriers at 300 K", "program": "The DFT code and BoltzTraP2 26.3.1", "known_error": "We have no test on bands as narrow as its holes', whose masses depend strongly on the functional, and whose real carriers often hop as small polarons, while in our tests the electrons' masses of 12 semiconductors were 8% off HSE06's."}, "notes": ["A carrier's mass is the harmonic mean over directions.", "The distance to the next band is the least at one k-point, among the states within 0.1 eV of the edge.", "Coordinates of k are in the reciprocal axes of the conventional cell.", "The remaining notes are on the crystal's structure and ground state.", "The gap in r²SCAN is typically 20 to 30% too narrow, by our tests."], "structure": {"cell": {"a": 5.789, "b": 10.032, "c": 5.829, "beta": 109.2}, "sites": [["Na", "2a", 0, 0, 0], ["Na", "4g", 0, 0.3392, 0], ["Y", "4h", 0, 0.167, 0.5], ["In", "2d", 0, 0.5, 0.5], ["O", "4i", 0.2441, 0, 0.7139], ["O", "8j", 0.2348, 0.3366, 0.7153]], "relaxed_in": "r²SCAN", "starting_structure": "a calculated one from the Alexandria database"}, "values": {"electron_mass_mₑ": 0.44, "electron_masses_by_direction_mₑ": {"at 3° from the normal to the ab plane": 0.51, "across that direction": 0.41}, "electron_density_of_states_mass_mₑ": 0.43, "effective_density_of_conduction_states_at_300_K_per_cm3": 7.2e+18, "conduction_bottom_at": "Γ", "distance_to_the_next_conduction_band_eV": 2.61, "hole_mass_mₑ": 4.5, "hole_masses_by_direction_mₑ": {"at 9° from the normal to the bc plane": 3.5, "along b": 4.3, "at 9° from c": 6.8}, "hole_density_of_states_mass_mₑ": 5.2, "effective_density_of_valence_states_at_300_K_per_cm3": 3e+20, "valence_top_at": "zone-boundary point k = (0, 1, 0)", "distance_to_the_next_valence_band_eV": 0.01}, "ground_state": {"method": "r²SCAN", "program": "dft", "energy_above_hull_meV_per_atom": 30, "magnetic_order": "none"}, "run_times": {"this_property": ["r²SCAN single point with band energies (12 atoms, 4×4×4 k-mesh, bands at 94 k-points): 19 s on 4 vCPUs (Intel Xeon).", "r²SCAN single point with band energies, 4 runs (12 atoms, 4×4×4 k-mesh): from 4 s (bands at 265 k-points) to 17 s (bands at 320 k-points) on 16 vCPUs, summing to 30 s.", "BoltzTraP2, band interpolation and Boltzmann transport (12 atoms, 7 bands, 618 irreducible k-points): 7 s on 4 vCPUs (AMD EPYC).", "Together these used 9.7 vCPU-minutes."]}}